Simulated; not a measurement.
{"formula": "URu2Si2", "space_group": "I4/mmm", "property": "the phonon spectrum, its stability, and the vibrational entropy and zero-point energy", "method": {"name": "harmonic phonons, starting from the crystal as relaxed in r²SCAN", "program": "dft", "settings": {"functional": "PBEsol"}, "run_in": "PBEsol", "as_run": ["The crystal was first relaxed again in that method, from 16.57 to 15.93 Å³ per atom. Its largest moment there is 1.52 μB, where r²SCAN gave 2.26."], "by_quantity": ["standard entropy: PBEsol, harmonic, at 298 K, on the crystal relaxed again in that", "heat capacity: PBEsol, harmonic, at constant volume, at 298 K, on the crystal relaxed again in that", "highest phonon at Γ without LO–TO splitting: PBEsol, harmonic, on the crystal relaxed again in that"], "in_general": "Force constants come from frozen waves, after relaxing the crystal again if the functional is another, and the LO–TO splitting from Born charges. Anharmonicity is left out, so a structure that heat keeps stable can have imaginary modes. Soft modes depend strongly on the cell, and therefore on the functional. Nine in ten simple crystals' entropies lie within 6% of measured ones (76 tests; CRC Handbook; Robie and Hemingway, 1995). The DFT code gives the forces and Born charges. Our own scripts find the force constants and frequencies at the calculated wavevectors. phonopy interpolates between them, and the scripts sum over its modes."}, "notes": ["Dispersion: every mode's frequency in cm⁻¹ along three lines from Γ, in the reciprocal axes of the conventional cell, up to the wave that doubles the primitive cell. A point with * is interpolated. On a superlattice under 10 Å across, a low mode with * can be off by half or more, as one was in HfVGe."], "values": {"has_no_imaginary_phonon_by_PBEsol": true, "lowest_optical_phonon_at_Γ_(negative_if_imaginary)_by_PBEsol_in_cm⁻¹": 96, "highest_phonon_at_Γ_without_the_LO_shift_by_PBEsol_in_cm⁻¹": 467, "lowest_phonon_among_the_waves_that_double_the_cell_(negative_if_imaginary)_by_PBEsol_in_cm⁻¹": 58, "most_imaginary_phonon_(negative_or_0_if_there_is_none)_by_PBEsol_in_cm⁻¹": 0, "top_of_the_phonon_spectrum_by_PBEsol_in_cm⁻¹": 467, "mean_phonon_frequency_by_PBEsol_in_cm⁻¹": 233, "ratio_of_the_lowest_phonon_gap's_upper_edge_to_its_lower_(1_if_there_is_no_gap)_by_PBEsol": 1.35, "zero-point_energy_by_PBEsol_in_meV_per_atom": 43.3, "vibrational_entropy_at_298_K_by_PBEsol_in_J/(K·mol_of_atoms)": 28.7, "harmonic_heat_capacity_at_298_K_by_PBEsol_in_J/(K·mol_of_atoms)": 21.9}, "structure": {"cell": {"a": 4.165, "c": 9.554}, "sites": [["U", "2a", 0, 0, 0], ["Ru", "4d", 0, 0.5, 0.25], ["Si", "4e", 0, 0, 0.3702]], "relaxed_in": "r²SCAN", "starting_structure": "a measured one from the Crystallography Open Database"}, "notes_on_the_results": {"notes": ["Harmonic phonons with PBEsol, by frozen waves at 4 distinct wavevectors, interpolated by phonopy from a superlattice that is at least 8 Å across. The crystal was first relaxed again in that method, from 16.57 to 15.93 Å³ per atom. Its largest moment there is 1.52 μB, where r²SCAN gave 2.26. The electrons are smeared by 0.15 eV, which weakens any anomaly that comes from the Fermi surface.", "Structure in PBEsol: {\"group\": \"I4/mmm\", \"cell\": {\"a\": 4.1, \"c\": 9.473}, \"sites\": [[\"U\", \"2a\", 0, 0, 0], [\"Ru\", \"4d\", 0, 0.5, 0.25], [\"Si\", \"4e\", 0, 0, 0.3743]]} Neighbours: U has 8 Ru at 3.13 Å and 8 Si at 3.13 Å [2 more Si at 3.55 Å]. Ru has 4 Si at 2.36 Å, 4 Ru at 2.90 Å and 4 U at 3.13 Å. Si has 4 Ru at 2.36 Å, 1 Si at 2.38 Å and 4 U at 3.13 Å [1 more U at 3.55 Å].", "Stability: no mode is imaginary at the wavevectors that were calculated, and the interpolation finds none between them, though it can miss a weak instability to a uniform strain.", "At Γ the optical modes are at 96, 105 (×2), 149, 207 (×2), 339, 378 (×2), 393 (×2) and 467 cm⁻¹. No mode elsewhere is higher.", "On the zone's boundary, where a wave doubles the cell, the lowest mode at each point is 58 cm⁻¹ at q = (1/2, 1/2, 0), 65 cm⁻¹ at q = (1/2, 0, 1/2) and 76 cm⁻¹ at q = (0, 0, 1). The softest has 46% of its kinetic energy on U and 45% on Ru. Here q is in the reciprocal axes of the conventional cell.", "Branches, with each element's share of their kinetic energy: 9 from 0 to 242 cm⁻¹ (57% Ru, 33% U); 1 from 328 to 351 cm⁻¹ (77% Si, 22% Ru); 4 from 371 to 394 cm⁻¹ (85% Si, 15% Ru); 1 from 436 to 467 cm⁻¹ (94% Si). The widest gap between them spans 86 cm⁻¹. The lowest gap runs from 242 to 328 cm⁻¹, and the frequency of its upper edge is 1.35 times that of its lower edge.", "The mean frequency is 233 cm⁻¹. By element it is 81 for U, 190 for Ru and 352 for Si. At 298 K the root-mean-square displacement along one axis, averaged over all directions, is 0.076 Å for U, 0.066 Å for Ru and 0.070 Å for Si. On a superlattice under 10 Å across they may be off by 5% or more, since it has few of the long waves on which they rest.", "The zero-point energy is 43.3 meV per atom, and the vibrational free energy, with it, is −1 meV per atom at 298 K, −119 at 600 K and −334 at 1000 K. At 298 K the entropy is 28.7 and the heat capacity at constant volume 21.9 J/(K·mol of atoms), which is 88% of 3R. These leave out anharmonicity, thermal expansion, the electrons' part and the spins' part.", "Along (ζ, 0, 0), ζ = 0: 0 (×3), 96, 105 (×2), 149, 207 (×2), 339, 378 (×2), 393 (×2), 467; ζ = 1/4*: 54, 60, 75, 82, 119, 120, 170, 199, 225, 334, 378, 380, 388, 390, 455; ζ = 1/2*: 65, 83, 95, 112, 115, 159, 171, 214, 233, 335, 372, 380, 383, 386, 439; ζ = 3/4*: 80, 83, 84, 125, 130, 130, 175, 186, 231, 328, 376, 379, 380, 392, 436; ζ = 1: 76 (×2), 94, 95 (×2), 149, 174, 195 (×2), 331, 374 (×2), 394 (×2), 437.", "Along (ζ, ζ, 0), ζ = 0: as above; ζ = 1/8*: 22, 41, 70, 86, 109, 123, 153, 211, 211, 335, 378, 379, 390, 392, 460; ζ = 1/4*: 37, 64, 79, 90, 107, 168, 177, 207, 213, 335, 378, 381, 384, 388, 448; ζ = 3/8*: 51, 62, 87, 95, 97, 181, 186, 202, 221, 344, 376, 380, 380, 381, 440; ζ = 1/2: 58, 69, 84, 91, 97, 173, 185, 192, 237, 350, 375, 375, 379, 381, 438.", "Along (0, 0, ζ), ζ = 0: as above; ζ = 1/4*: 26 (×2), 49, 99, 104 (×2), 153, 205 (×2), 337, 377 (×2), 394 (×2), 463; ζ = 1/2*: 49 (×2), 81, 102 (×2), 114, 162, 201 (×2), 334, 376 (×2), 394 (×2), 453; ζ = 3/4*: 67 (×2), 91, 98 (×2), 138, 170, 197 (×2), 332, 374 (×2), 394 (×2), 442; ζ = 1: 76 (×2), 94, 95 (×2), 149, 174, 195 (×2), 331, 374 (×2), 394 (×2), 437."]}, "run_times": {"this_calculation": ["PBEsol single point, 3 runs (5 atoms, spin-polarised): from 4 s (128 k-points) to 21 s (1,152 k-points) on 4 vCPUs (AMD EPYC), summing to 45 s.", "PBEsol single point, 17 runs (spin-polarised): from 52 s (5 atoms, 1,152 k-points) to 3.2 min (10 atoms, 576 k-points) on 16 vCPUs, summing to 28 min.", "PBEsol relaxation (5 atoms, 512 k-points, spin-polarised, 6 steps): 29 s on 4 vCPUs (AMD EPYC).", "phonopy, phonon spectrum and thermal properties from given force constants (5 atoms): 3 s on 4 vCPUs (Intel Xeon).", "phonopy, phonon dispersion from given force constants (5 atoms): 2 s on 4 vCPUs (Intel Xeon).", "Together these used 7.5 vCPU-hours."]}}